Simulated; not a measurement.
{"formula": "Sr5AgIn4", "space_group": "P4/mmm", "property": "relaxed structure and formation energy", "method": {"name": "r²SCAN", "program": "dft", "known_error": "On alloys and other crystals with few anions or none in our tests, it missed measured formation enthalpies by 0.05 eV per atom and volumes by 1.5% on average. Its competing phases and elements may have used any of our builds. Put on one zero, their energies agreed within 0.13 meV per atom in nine of ten, but about one magnetic run in fifty ended in another state."}, "notes": ["A learned potential took the relaxation's first steps, and DFT finished it. No distortion of lower symmetry was looked for, except any that an order of spins or orbitals brings, so the crystal may be unstable against one.", "The hull is built from a list of measured and predicted phases of these elements, in the same method. Most of those were relaxed by a learned potential and then loosely by DFT, which in a few left the potential's cell as it was.", "In our tests the cohesive energies of 22 transition metals missed by 0.4 eV per atom on average, and a compound carries its elements' errors in proportion.", "The states at the Fermi level are averaged over about 0.1 eV.", "A label such as Sr1 counts that element's sites, in the structure's order.", "The formation energy is relative to fcc Sr (ferromagnetic in r²SCAN, unlike the real metal; the moments lower that metal by about 8 meV per Sr atom), fcc Ag and tetragonal In.", "Our list of phases has no other structure of this formula, so none was compared."], "values": {"formation_energy_eV_per_atom": -0.473, "energy_above_hull_meV_per_atom": 37, "cohesive_energy_eV_per_atom": 2.62, "band_gap_eV": 0.0, "states_at_fermi_level_per_eV_per_atom": 0.54, "unenhanced_sommerfeld_coefficient_mJ_per_K2_per_mol_of_atoms": 1.28, "density_g_per_cm3": 5.1, "volume_Å3_per_atom": 32.7, "magnetic_order": "none", "dimensions_of_bonding": 3, "is_polar": false, "nearest_neighbours_Å": {"Sr–Ag": 3.44, "Sr–In": 3.49}, "neighbours": {"Sr1": "8 In at 3.52 Å and 6 Sr (4 at 4.02 and 2 at 4.09 Å)", "Sr2": "8 In at 3.49 Å and 6 Sr (4 at 4.02, 1 at 4.09 and 1 at 4.10 Å)", "Sr3": "4 Ag at 3.44 Å, 4 In at 3.52 Å and 6 Sr (1 at 3.86, 4 at 4.02 and 1 at 4.10 Å)", "Ag": "8 Sr at 3.44 Å [cube]", "In1": "8 Sr (4 at 3.49 and 4 at 3.52 Å)", "In2": "8 Sr (4 at 3.49 and 4 at 3.52 Å)"}, "shortest_distances_of_other_pairs_Å": {"Ag–In": 4.0}, "lowest_mixture_of_other_formulas": [{"formula": "SrIn", "space_group": "Fdd2", "share_of_atoms": 0.8, "formation_energy_eV_per_atom": -0.564, "structure_is_from": "the Materials Project"}, {"formula": "SrAg", "space_group": "Pnma", "share_of_atoms": 0.2, "formation_energy_eV_per_atom": -0.289, "structure_is_from": "the Materials Project"}], "energy_above_that_mixture_meV_per_atom": 37}, "structure": {"cell": {"a": 4.021, "c": 20.227}, "sites": [["Sr", "1a", 0, 0, 0], ["Sr", "2g", 0, 0, 0.2022], ["Sr", "2g", 0, 0, 0.4047], ["Ag", "1d", 0.5, 0.5, 0.5], ["In", "2h", 0.5, 0.5, 0.1025], ["In", "2h", 0.5, 0.5, 0.3023]], "relaxed_in": "r²SCAN", "before_relaxation": {"source": "a calculated one from the Alexandria database", "space_group": "P4/mmm", "cell": {"a": 4.073, "c": 19.963}, "sites": [["Sr", "1a", 0, 0, 0], ["Sr", "2g", 0, 0, 0.2021], ["Sr", "2g", 0, 0, 0.4034], ["Ag", "1d", 0.5, 0.5, 0.5], ["In", "2h", 0.5, 0.5, 0.1035], ["In", "2h", 0.5, 0.5, 0.3005]]}}, "notes_on_the_results": {"notes": ["The relaxed crystal is itself among the listed phases, one from Alexandria.", "No moments survive from a start with parallel spins."]}, "run_times": {"relaxation_and_ground_state": ["The learned potential PET-MAD, first guess at the structure, which DFT may not use (10 atoms): 10 s on 4 vCPUs (Intel Xeon).", "r²SCAN single point, 4 runs (10 atoms): from 9 s (98 k-points, light settings) to 24 s (288 k-points) on 4 vCPUs, summing to 71 s.", "r²SCAN relaxation (10 atoms, 128 k-points, 4 steps): 10 s on 16 vCPUs (AMD EPYC).", "r²SCAN single point with band energies (10 atoms, 144 k-points, bands at 96 k-points): 16 s on 16 vCPUs (AMD EPYC).", "Together these used 12 vCPU-minutes."]}}